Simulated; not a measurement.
{"formula": "CuSb2F8", "space_group": "C2/m", "property": "magnetic ground state among collinear orders", "method": {"name": "r²SCAN+U+rVV10 (U = 3 eV on Cu)", "program": "dft", "known_error": "It can choose the wrong order, or give one to a crystal that really has none, and on three antiferromagnets of divalent Cu in our tests, r²SCAN with a U made the strongest coupling 1.3 to 1.9 times the measured one. Its competing phases and elements may have used any of our builds. Put on one zero, their energies agreed within 0.13 meV per atom in nine of ten, but about one magnetic run in fifty ended in another state."}, "notes": ["The moments are spins alone, and a site's is that within a sphere whose radius is about 0.4 of its atom's shortest bond.", "A label such as F1 counts that element's sites, in the structure's order.", "The values with spin–orbit coupling rest on a further run, with no atom moved and the spins started along c. All the others leave it out.", "In our tests on five chlorides and bromides, the gap in r²SCAN with a U was up to 1.5 eV too narrow. We have tested no fluoride, whose gap may be several eV too narrow."], "caution": "Some of these results are doubtful; see the notes after them.", "values": {"magnetic_order": "antiferromagnetic", "kind_of_order_is_decided_in_this_method": true, "net_moment_μB_per_formula_unit": 0.0, "site_moments_μB": {"Cu": [0.78, -0.78], "F1": [0.04, -0.04]}, "with_spin_orbit": {"sizes_of_spin_moments_μB": {"Cu": 0.78}}, "without_it_on_the_same_k_points": {"sizes_of_spin_moments_μB": {"Cu": 0.78}}, "list_of_orders": [{"order": "the ground state's order (spins opposed in all of the Cu–Cu pairs at 4.76 Å and all at 6.10 Å)", "energy_meV_per_magnetic_atom": -0.7}, {"order": "spins opposed in none of the Cu–Cu pairs at 4.76 Å and all at 6.10 Å", "energy_meV_per_magnetic_atom": -0.4}, {"order": "spins opposed in all of the Cu–Cu pairs at 4.76 Å and half at 6.10 Å", "energy_meV_per_magnetic_atom": -0.4}, {"order": "spins opposed in none of the Cu–Cu pairs at 4.76 Å and half at 6.10 Å", "energy_meV_per_magnetic_atom": -0.2}, {"order": "parallel spins", "energy_meV_per_magnetic_atom": 0}]}, "structure": {"cell": {"a": 9.624, "b": 7.511, "c": 4.762, "beta": 106.76}, "sites": [["Cu", "2a", 0, 0, 0], ["Sb", "4i", 0.3002, 0, 0.573], ["F", "4i", 0.1164, 0, 0.7554], ["F", "4i", 0.3885, 0, 0.241], ["F", "8j", 0.1552, 0.1685, 0.2985]], "relaxed_in": "r²SCAN+U+rVV10 (U = 3 eV on Cu)", "starting_structure": "a calculated one from the Alexandria database"}, "ground_state": {"method": "r²SCAN+U+rVV10", "program": "dft", "energy_above_hull_meV_per_atom": 72}, "notes_on_the_results": {"notes": ["By their coarse meshes of k-points, the list's energies can be several meV off.", "The lowest orders that were compared lie within 1 meV per magnetic atom of each other, so in this method the crystal would order only below about 10 K, if at all, unless other pairs of spins couple more strongly.", "Spins are opposed in all of the Cu–Cu pairs at 4.76 Å and in all at 6.10 Å.", "This is the lowest state found from seven collinear starts. The list's distances and energies, per Cu, are from rougher runs with fewer k-points, on the structure relaxed from parallel spins. With the full k-points, and relaxed only where that promised a gain, this state lies 0.7 meV per Cu below parallel spins. Relaxing this order promised next to no gain, so its structure is the one to which the parallel start relaxed. The list leaves out further states, from −0.1 up.", "The electrons with a U may settle in several states, and this is the lowest that a search found in this cell."]}}